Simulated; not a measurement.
{"formula": "CsRe(CN)3", "space_group": "Fm-3m", "property": "orbital make-up of the electronic states", "method": {"name": "r²SCAN, with Löwdin's projections of the states", "program": "our DFT code", "known_error": "In our tests on 61 crystals, our DFT code and VASP agreed within 0.05 eV on a centre and 1 point on a share nine times in ten, but another choice of orbitals often changes a share by 10 to 60% of itself, and typically moves a centre by 0.1 eV, or by 0.3 for an early metal's d and 0.7 for a metal's p."}, "notes": ["Our DFT code projects the states on free atoms' orbitals, made orthogonal by Löwdin's method, and our own script averages over energy, so counts and shares are approximate.", "A shell's centre is the mean energy of the middle 80% of its filled states, over all its element's atoms, and its marks are the means around their 10% and 90% points. Its count includes its share of the bonds, so a formally empty shell has one too.", "What a shell has below the lowest energy that is counted, as in the 2s bands of N, O and F, is left out, so its count can be short.", "Energies are from the Fermi level, and states are counted down to −12 eV, or −17 for Cs 5p. A shell may have gaps between its marks, so its centre is a mean and needn't be a level. Weight in a distant band can pull a mark far out, and the centre too.", "Densities of states are of both spins, and are converged to about 5%, except beside narrow peaks and in dips. Those at the Fermi level are averaged over about 0.1 eV, so beside a steep edge they take in its tail.", "The empty d shell of Cs isn't projected on, though those of Ca, Sr and Ba are. So the other atoms' figures take in part of that weight, and can read up to about a fifth higher than they would beside one of those three.", "The rest of the states lies in shells that aren't named, such as most elements' outer s, or in no orbital, as between the atoms. Most metals' empty p shells aren't projected on, so their neighbours' counts and shares take in part of that weight.", "These states are calculated without spin–orbit coupling, which would split Cs 5p and Re 5d.", "The remaining notes are on the crystal's structure and ground state.", "Without a U, r²SCAN can turn an insulating salt or complex with moments into a metal.", "The magnetic orders were compared without spin–orbit coupling, which is strong on Re, and can change which is lowest."], "caution": "The crystal's structure or ground state is in some doubt; see the notes after the results.", "structure": {"cell": {"a": 10.449}, "sites": [["Cs", "8c", 0.25, 0.25, 0.25], ["Re", "4a", 0, 0, 0], ["Re", "4b", 0.5, 0.5, 0.5], ["C", "24e", 0.1949, 0, 0], ["N", "24e", 0.308, 0, 0]], "relaxed_in": "r²SCAN", "starting_structure": "a calculated one, made by putting other elements into a structure from the Materials Project or the Crystallography Open Database and relaxing it with the learned potential PET-OMat"}, "values": {"filled_shells": {"Cs 5p": {"electrons_per_atom": 6.0, "centre_eV": -9.54, "lower_mark_eV": -9.6, "upper_mark_eV": -9.2}, "Re 5d": {"electrons_per_atom": 5.5, "centre_eV": -3.79, "lower_mark_eV": -9.2, "upper_mark_eV": -0.5}, "C 2p": {"electrons_per_atom": 2.6, "centre_eV": -5.53, "lower_mark_eV": -8.0, "upper_mark_eV": -2.6}, "N 2p": {"electrons_per_atom": 3.8, "centre_eV": -6.12, "lower_mark_eV": -9.8, "upper_mark_eV": -3.4}}, "states_at_the_fermi_level_per_eV_per_atom": 0.19, "mean_states_per_eV_per_atom_in_ranges_from_the_fermi_level": {"−1.5 to 0 eV": 0.24, "−0.3 to 0 eV": 0.21, "0 to 0.3 eV": 0.22, "0 to 1.5 eV": 0.083}, "shares_at_the_fermi_level_percent": {"Re 5d": 65, "C 2p": 24, "N 2p": 8, "the rest": 3}, "states_at_the_fermi_level_per_eV_per_atom_of_its_element": {"Re 5d": 1.01, "C 2p": 0.12, "N 2p": 0.044}}, "ground_state": {"method": "r²SCAN", "program": "our DFT code", "energy_above_hull_meV_per_atom": 0, "magnetic_order": "antiferromagnetic"}, "notes_on_the_results": {"notes": ["Within 1.5 eV of the Fermi level the density of states, per eV and atom and averaged over about 0.1 eV, is highest (0.44) at −0.55 eV. It stays above half of that from −0.78 to −0.43 eV. Within 1.5 eV of the Fermi level it is lowest (0.000) at the upper end of that range.", "The remaining notes are on the crystal's structure and ground state.", "Only some starts reach its moments, and DFT often gives such a metal moments that the real one lacks, so this one's may not be real."]}, "run_times": {"this_property": ["Our DFT code, r²SCAN single point with density of states, 3 runs (32 atoms, 567-point k-mesh for the density of states, spin-polarised): from 42 s (320 k-points) to 5.4 min (100 k-points) on 16 vCPUs, summing to 8.4 min."]}}